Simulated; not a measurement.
{"formula": "Sc8Ag", "space_group": "I4/mmm", "property": "a calculation that gave no result", "of": {"calculation": "magnetocrystalline anisotropy", "settings": {"functional": "r2SCAN", "self-consistent": false}}, "method": {"name": "magnetocrystalline anisotropy, for the crystal as relaxed in r²SCAN", "program": "dft"}, "notes": ["The remaining notes are on the crystal's structure and ground state.", "r²SCAN can give a metal moments that are too large, or that the real one lacks, and can choose the wrong order."], "structure": {"cell": {"a": 10.953, "c": 3.565}, "sites": [["Sc", "8h", 0.3417, 0.3417, 0], ["Sc", "8i", 0.3365, 0, 0], ["Ag", "2a", 0, 0, 0]], "relaxed_in": "r²SCAN", "starting_structure": "a calculated one from the Alexandria database"}, "ground_state": {"method": "r²SCAN", "program": "dft", "energy_above_hull_meV_per_atom": 95, "magnetic_order": "ferromagnetic"}, "notes_on_the_results": {"notes": ["The anisotropy is not settled, since the spins' response to spin–orbit coupling could not be solved."]}, "run_times": {"this_calculation": ["r²SCAN single point with force-theorem magnetic anisotropy, stopped by an error (9 atoms, 192 k-points, spin-polarised): 19 s on 16 vCPUs (AMD EPYC)."]}}